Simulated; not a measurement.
{"property": "cleavage", "host": "Ni3Si", "host_structure": "L1₂", "plane": "(1 0 0)", "series": ["The cleavage of L1₂ Ni3Si", "The cleavage of L1₂ crystals on (1 0 0)"], "definition": "The work of separation is the energy to part the crystal at a cut, per unit area, and so is the sum of the two new faces' energies. The rigid one moves the two sides apart with no atom relaxed, and the traction is its slope with the opening. The cut is the one with the lowest relaxed work that was found in the plane's own cell, and the lowest work also counts any wider cell that was searched. Griffith's toughness is the stress intensity at which a sharp mode-I crack on this plane releases the lowest work, by anisotropic elasticity in plane strain. It is given as a range over the directions of the crack's front. It leaves out lattice trapping and plastic flow, so a ductile metal's real toughness is far higher. The z axis is the plane's normal, so a slab's upper face is (1 0 0).", "method": "r²SCAN in VASP 6.6.1 (a patched build), on 20 atoms that are 17.3 Å thick, in a cell of 3.46 × 3.46 Å, with about 12.5 Å of vacuum once they're apart. The learned potential PET-MAD ranked 3 cuts of the plane's own cell, and searched the lowest for other forms, in 62 relaxations from shakes and bursts of heat. It searched 2 doubled cells likewise, for reconstructions and stepped cuts, in 758 more. r²SCAN then relaxed the starts that are listed, and every value and structure here is DFT's. No atom was added or removed, and a reconstruction of a longer period would be missed. Proposed forms in which a layer peels off were left out, since in a metastable crystal they begin another phase. So were clean faces on which the search's heat or hard shakes had put an atom on another element's site, or sunk one metal below another, which takes diffusion. The slab's middle, with 4 of its atoms, was held as in the crystal. The rest was relaxed on 72 k-points, and the energy is on 196 k-points, with Methfessel–Paxton smearing of 0.2 eV and, where its faces differ, a dipole correction. A relaxation had that only if the slab has a gap and its two vacuum levels differ by over 1 eV. The closed cell has the same points in the plane, and its cut was opened by lengthening its third vector, with fewer points along that as it opens, which can move the curve's tail by up to 3% of the work. All values are from plane waves to 600 eV and the PAW datasets Ni_sv_GW and Si. Stresses were corrected for the basis's Pulay stress. Moments, parallel on each face, were tried on any d elements among the atoms that lose bonds. A magnetic state is given if it's over 4 meV lower, so where moments are just setting in, a traction can be too high by a few per cent of the peak. PBEsol, RPBE and r²SCAN+rVV10 repeated the key energies, and the traction at r²SCAN's peak, as single points on its structures, strained to their own lattices, but for r²SCAN+rVV10, which is on r²SCAN's. The other functionals had the starting moments of r²SCAN's magnetic states, and tried no others. Bader's charges are from critic2. Neighbours are listed out to 2.99 Å, or to 1.22 times the nearest one's distance if that is more, and gaps are those on the k-mesh. There is no spin–orbit coupling, zero-point motion or temperature.", "known_errors": "The main method missed its check against published measurements, most of them taken from abstracts or at second hand: Griffith's toughness was off by 64% (1.3 MPa√m) at the median of 12 measured planes of metallic crystals, and too low in 9, as plastic flow adds to the real one, and the order was right in 60% of the pairs whose measurements differ by over 30%. The plane of lowest toughness was one that is seen to cleave most readily in 36 of 47 crystals. In a sample of planes, a finer k-mesh or a thicker slab moved the work by under 1%, but by 3% where a face reconstructs deeply. Single points in a second code, our DFT code, on the same structures gave most works within 2%, and all within about 4%. With dispersion a slab still attracts its images: twice the vacuum raised such functionals' works by up to 0.013 J/m², which is 3% of a layered crystal's. A harder search of the wider cells was then added wherever a wider form competes, except in metallic elements, but such a plane may have a still lower one. The traction is that of the cut of the lowest rigid work, and on the learned potential another cut's peak is over 10% lower in 4% of planes.", "doubts": ["Some of these results are doubtful; see the notes after them."], "rigid_work_of_separation_J_per_m2": {"r2SCAN": 5.54, "PBEsol": 5.81, "RPBE": 4.49, "r2SCAN+rVV10": 6.21}, "relaxed_work_of_separation_J_per_m2": {"r2SCAN": 5.33, "PBEsol": 5.61, "RPBE": 4.28, "r2SCAN+rVV10": 6.01}, "agreement_on_the_lowest_work": "The methods span 1.73 J/m², or 33% of their mean size.", "peak_traction_GPa": {"r2SCAN": 38.9, "PBEsol": 39.0, "RPBE": 31.8, "r2SCAN+rVV10": 40.7}, "agreement_on_the_traction": "The methods span 8.9 GPa, or 24% of their mean size.", "opening_at_the_peak_r2SCAN_ang": 0.51, "Griffith_toughness_r2SCAN_MPa_sqrt_m": [1.31, 1.33], "stiffness_along_the_normal_r2SCAN_GPa": 360, "cut": {"bonds_broken_in_the_cell": "4 Ni–Ni of 2.45 Å, 4 Ni–Si of 2.45 Å", "outermost_atoms": "1 Ni + 1 Si on the upper face and 2 Ni on the lower", "gap_between_its_atomic_planes_ang": 1.73, "bonds_broken_per_nm2": 66.7, "rigid_work_per_broken_bond_r2SCAN_eV": 0.52}, "perfect_crystal_r2SCAN": {"space_group": "Pm-3m (221)", "conventional_cell_to_which_the_indices_refer": {"a_ang": 3.463}, "atoms": [{"element": "Ni", "neighbours_ang": "8 Ni at 2.448, 4 Si at 2.448", "bader_charge_e": -0.17}, {"element": "Si", "neighbours_ang": "12 Ni at 2.448", "bader_charge_e": 0.51}]}, "rigid_opening_r2SCAN": {"columns": ["opening_ang", "energy_J_per_m2", "traction_GPa", "largest_moment_muB"], "rows": ["0 | 0.0 | -0.43 | –", "0.15 | 0.171 | 20.9 | –", "0.3 | 0.581 | 32.7 | –", "0.45 | 1.119 | 38.5 | –", "0.51 | 1.344 | 38.9 | –", "0.6 | 1.691 | 38.3 | 0.16", "0.8 | 2.433 | 35.2 | 0.2", "1.05 | 3.241 | 28.9 | 0.25", "1.4 | 4.093 | 19.5 | 0.4", "1.9 | 4.817 | 10.2 | 0.49", "2.6 | 5.282 | 3.51 | 0.49", "3.6 | 5.47 | 0.64 | 0.49", "apart | 5.537 | – | 0.49"]}, "starts_on_the_coarser_mesh_r2SCAN": [{"start": "the rigid cut", "work_J_per_m2": 5.43}, {"start": "a trial of moments", "work_J_per_m2": 5.33, "ended": "as the one given"}, {"start": "a shake of the best", "work_J_per_m2": 5.33}, {"start": "the potential's lowest", "cells": 2, "work_J_per_m2": 5.35}], "relaxed_slab_r2SCAN": {"work_function_eV": {"upper_face": 4.43, "lower_face": 4.91}, "moment_muB_per_cell": 1.38, "outermost_atoms_of_the_upper_face": [{"element": "Ni", "depth_ang": 0.0, "moved_outwards_ang": 0.08, "moved_sideways_ang": 0.0, "neighbours_ang": "4 Si at 2.457, 4 Ni at 2.486", "bader_charge_e": -0.03, "moment_muB": 0.0}, {"element": "Si", "depth_ang": 0.2, "moved_outwards_ang": -0.12, "moved_sideways_ang": 0.0, "neighbours_ang": "4 Ni at 2.346, 4 Ni at 2.457", "bader_charge_e": 0.3, "moment_muB": 0.0}, {"element": "Ni", "depth_ang": 1.78, "moved_outwards_ang": 0.03, "moved_sideways_ang": 0.0, "neighbours_ang": "2 Si at 2.346, 6 Ni at 2.447, 2 Ni at 2.486, 2 Si at 2.490", "bader_charge_e": -0.2, "moment_muB": 0.0}], "outermost_atoms_of_the_lower_face": [{"element": "Ni", "depth_ang": 0.0, "moved_outwards_ang": -0.07, "moved_sideways_ang": 0.0, "neighbours_ang": "2 Si at 2.362, 2 Ni at 2.397, 4 Ni at 2.448", "bader_charge_e": -0.15, "moment_muB": 0.36}, {"element": "Si", "depth_ang": 1.61, "moved_outwards_ang": 0.05, "moved_sideways_ang": 0.0, "neighbours_ang": "4 Ni at 2.362, 4 Ni at 2.449, 4 Ni at 2.469", "bader_charge_e": 0.59, "moment_muB": -0.01}, {"element": "Ni", "depth_ang": 1.66, "moved_outwards_ang": 0.0, "moved_sideways_ang": 0.0, "neighbours_ang": "4 Ni at 2.397, 4 Ni at 2.433, 4 Si at 2.449", "bader_charge_e": -0.14, "moment_muB": 0.39}], "structure": {"cell_ang": [[3.463, 0.0, 0.0], [0.0, 3.463, 0.0], [0.0, 0.0, 28.1]], "atoms_ang": ["Ni 0.000 -1.731 6.323", "Ni -1.731 0.000 6.323", "Ni -1.731 -1.731 7.981", "Si 0.000 0.000 7.930", "Ni 0.000 -1.731 9.690", "Ni -1.731 0.000 9.690", "Ni -1.731 -1.731 11.438", "Si 0.000 0.000 11.429", "Ni 0.000 -1.731 13.175", "Ni -1.731 0.000 13.175", "Ni -1.731 -1.731 14.906", "Si 0.000 0.000 14.906", "Ni 0.000 -1.731 16.652", "Ni -1.731 0.000 16.652", "Ni -1.731 -1.731 18.404", "Si 0.000 0.000 18.338", "Ni 0.000 -1.731 20.128", "Ni -1.731 0.000 20.128", "Ni -1.731 -1.731 21.912", "Si 0.000 0.000 21.711"]}}, "notes_on_the_results": {"doubts": ["From either of two starts, a single point for PBEsol's value kept under half the moments of the state that it repeats, so it may be another magnetic state's.", "r²SCAN gave the host's atoms at the faces moments of up to 0.49 μB, though the crystal isn't a magnet. It tends to overstate metals' magnetism."]}, "run_times": ["r²SCAN relaxation of the crystal, in VASP (4 atoms): 298 s on 16 vCPUs (AMD EPYC).", "a search of cuts and their faces on the learned potential PET-MAD (20 atoms): 176 s on 16 vCPUs (AMD EPYC).", "r²SCAN relaxation of a slab, in VASP, 3 runs (20 atoms): 2,457 to 9,386 s each on 16 vCPUs (AMD EPYC).", "r²SCAN relaxation of a slab, from a shake, in VASP (20 atoms): 8,025 s on 16 vCPUs (AMD EPYC).", "r²SCAN single point of the closed cell, in VASP (20 atoms): 1,216 s on 16 vCPUs (AMD EPYC).", "r²SCAN single point of a slab, in VASP, 3 runs (20 atoms): 3,107 to 4,404 s each on 16 vCPUs (AMD EPYC, Intel Xeon).", "r²SCAN single point of a partly opened cut, in VASP, 11 runs (20 atoms): 1,487 to 10,227 s each on 16 vCPUs (AMD EPYC, Intel Xeon).", "PBEsol relaxation of the crystal, in VASP (4 atoms): 33 s on 16 vCPUs (AMD EPYC).", "PBEsol single point of the closed cell, in VASP (20 atoms): 583 s on 16 vCPUs (AMD EPYC).", "PBEsol single point of a slab, in VASP, 4 runs (20 atoms): 2,354 to 3,814 s each on 16 vCPUs (AMD EPYC, Intel Xeon).", "PBEsol single point of a partly opened cut, in VASP (20 atoms): 846 s on 16 vCPUs (AMD EPYC).", "RPBE relaxation of the crystal, in VASP (4 atoms): 37 s on 16 vCPUs (AMD EPYC).", "RPBE single point of the closed cell, in VASP (20 atoms): 734 s on 16 vCPUs (AMD EPYC).", "RPBE single point of a slab, in VASP, 4 runs (20 atoms): 2,626 to 3,768 s each on 16 vCPUs (AMD EPYC, Intel Xeon).", "RPBE single point of a partly opened cut, in VASP (20 atoms): 893 s on 16 vCPUs (Intel Xeon).", "r²SCAN+rVV10 single point of the closed cell, in VASP (20 atoms): 2,716 s on 16 vCPUs (Intel Xeon).", "r²SCAN+rVV10 single point of a slab, in VASP, 3 runs (20 atoms): 3,765 to 5,832 s each on 16 vCPUs (AMD EPYC).", "r²SCAN+rVV10 single point of a partly opened cut, in VASP (20 atoms): 1,596 s on 16 vCPUs (AMD EPYC).", "a search of faces in a wider cell on the learned potential PET-MAD, 8 runs (40 atoms): 429 to 1,291 s each on 16 vCPUs (AMD EPYC, Intel Xeon).", "r²SCAN relaxation of a slab, in VASP, 3 runs (40 atoms): 6,011 to 12,550 s each on 32 vCPUs (Intel Xeon).", "r²SCAN phonons and stiffness of the unstrained crystal, in VASP (32 atoms): 4,963 s on 32 vCPUs (AMD EPYC)."]}